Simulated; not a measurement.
{"formula": "Co8Ge", "space_group": "I4/mmm", "property": "plasma frequency and Fermi velocity", "method": {"name": "r²SCAN", "program": "The DFT code and BoltzTraP2 26.3.1", "known_error": "In our tests on 28 metals, its plasma frequencies missed the measured ones by 13% in the median and were mostly too high, most of all in the magnets Fe and FeSn, at 1.7 and 2.6 times the measured."}, "notes": ["BoltzTraP2 interpolated the bands from 3458 irreducible k-points. The sums over the Fermi surface are at 300 K, without spin–orbit coupling. The plasma frequency is Drude's, unscreened. All electrons are taken to have one mean free path λ, which isn't calculated. Correlations that make electrons heavier are left out.", "These are the figures of the magnetic order that is given, and can change much with that order.", "The remaining notes are on the crystal's structure and ground state.", "r²SCAN puts the magnetic metals Cr, Fe and Co too low in energy beside many of their compounds, so one that has been made can seem unstable, most of all where that element is among its competing phases.", "r²SCAN can give a metal moments that are too large, or that the real one lacks, and can choose the wrong order."], "structure": {"cell": {"a": 7.517, "c": 3.553}, "sites": [["Co", "8h", 0.3284, 0.3284, 0], ["Co", "8i", 0.3391, 0, 0], ["Ge", "2a", 0, 0, 0]], "relaxed_in": "r²SCAN", "starting_structure": "a calculated one from the Alexandria database"}, "values": {"plasma_frequency_eV": 5.1, "rms_fermi_velocity_1e5_m_per_s": 4.25, "resistivity_times_mean_free_path_1e-16_ohm_m2": 11.0, "lowest_plasma_frequency_eV": 4.75, "highest_plasma_frequency_eV": 5.73, "resistivity_times_mean_free_path_along_best_axis_1e-16_ohm_m2": 7.39, "resistivity_times_mean_free_path_along_worst_axis_1e-16_ohm_m2": 14.7, "spin_polarisation_of_current_percent": 69}, "ground_state": {"method": "r²SCAN", "program": "dft", "energy_above_hull_meV_per_atom": 48, "magnetic_order": "ferromagnetic"}, "notes_on_the_results": {"notes": ["The plasma frequency is 4.75 eV in the ab plane and 5.73 along c, with a root mean square of 5.10.", "The resistivity times λ is 14.7 × 10⁻¹⁶ Ω m² in the ab plane and 7.39 along c, with a harmonic mean of 11.0.", "The mean plasma frequency is 4.69 eV for the majority spin and 2.00 eV for the minority spin, which add in squares. In these sums the two spins have 0.14 and 0.47 states per eV and atom, with root-mean-square velocities of 8.14 and 1.90 × 10⁵ m/s. With one relaxation time, the current's spin polarisation is 69%, in favour of the majority spin."]}, "run_times": {"this_property": ["r²SCAN single point with band energies, 19 runs (9 atoms, 1,029 k-points, spin-polarised): from 17 s (bands at 78 k-points) to 48 s (bands at 320 k-points) on 16 vCPUs (AMD EPYC), summing to 7.8 min.", "BoltzTraP2, band interpolation and Boltzmann transport, 4 runs (9 atoms): from 25 s (16 bands, 78 irreducible k-points) to 52 s (17 bands, 1,292 irreducible k-points) on 4 vCPUs (Intel Xeon), summing to 2.5 min.", "BoltzTraP2, band interpolation and Boltzmann transport (9 atoms, 17 bands, 3,458 irreducible k-points): 1.7 min on 32 vCPUs (Intel Xeon).", "Together these used 3.2 vCPU-hours."]}}